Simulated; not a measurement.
{"formula": "KCN7", "space_group": "P2_1/c", "property": "spin–orbit splittings at the band edges", "method": {"name": "r²SCAN with spin–orbit coupling", "program": "dft", "known_error": "In our tests on 11 semiconductors with no atom heavier than tellurium, r²SCAN's split-off energies were typically 5% under the measured ones (in Carrier and Wei, arXiv:cond-mat/0403409), while its gaps are usually too narrow, and its spin splittings have had only one test against measurement (Sakano et al., arXiv:1205.3005)."}, "notes": ["The bands, and so the gap, were made self-consistent with spin–orbit coupling, with no atom moved.", "The crystal has an inversion, which with time reversal keeps every level twofold, so no band's spins are split.", "Coordinates of k are in the reciprocal axes of the conventional cell.", "The remaining notes are on the crystal's structure and ground state.", "The gap in r²SCAN is typically 20 to 30% too narrow, by our tests."], "values": {"r²SCAN_gap_without_the_coupling_eV": 3.65, "r²SCAN_gap_with_the_coupling_eV": 3.65, "valence_top_at": "near k = (0.17, 0.1, 0.4)", "conduction_bottom_at": "zone-boundary point k = (0.5, 0, 0)", "valence_spin_splitting_meV": 0, "valence_spin_splitting_coefficient_α_eV_Å": 0, "conduction_spin_splitting_meV": 0, "conduction_spin_splitting_coefficient_α_eV_Å": 0}, "structure": {"cell": {"a": 9.837, "b": 6.322, "c": 8.561, "beta": 95.66}, "sites": [["K", "4e", 0.1701, 0.233, 0.0749], ["C", "4e", 0.2828, 0.6874, 0.2598], ["N", "4e", 0.1141, 0.7239, 0.3905], ["N", "4e", 0.1613, 0.5875, 0.8616], ["N", "4e", 0.1896, 0.5756, 0.3271], ["N", "4e", 0.2696, 0.6046, 0.7779], ["N", "4e", 0.3795, 0.584, 0.1795], ["N", "4e", 0.4603, 0.2331, 0.956], ["N", "4e", 0.4595, 0.6926, 0.112]], "relaxed_in": "r²SCAN", "starting_structure": "a measured one from the Crystallography Open Database"}, "ground_state": {"method": "r²SCAN", "program": "dft", "energy_above_hull_meV_per_atom": 384, "magnetic_order": "none"}, "notes_on_the_results": {"notes": ["Without the coupling, neither edge is a threefold level that lies clear of the other bands, so no split-off energy is given."]}, "run_times": {"this_property": ["r²SCAN+SOC single point with band energies (36 atoms, 18 k-points, with a search for the band edges over many further k-points): 22 s on 16 vCPUs (AMD EPYC)."]}}